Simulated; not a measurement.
{"formula": "K3Zn2PdF9", "space_group": "P-3m1", "property": "refractive index and optical absorption", "method": {"name": "r²SCAN by independent particles, moved to HSE06's gap, without excitons, local fields, phonons or spin–orbit coupling", "program": "dft", "known_error": "We have no test on magnets, and in our tests on 54 other crystals with direct gaps over 1.2 eV, it missed the refractive index measured below the gap by 3% on average."}, "notes": ["In a magnet one shift for all transitions is crude, and those within an ion's own shell, which colour many such crystals, are missing.", "The onsets share the error of HSE06's gap. In our one test on a magnet of a 4d or 5d metal HSE06's gap was about 2 eV wider than the measured one, and in 44 magnetic insulators of 3d metals it missed by 0.7 eV on average.", "The remaining notes are on the crystal's structure and ground state.", "r²SCAN can choose the wrong magnetic order, or give one to a crystal that really has none."], "caution": "Some of these results are doubtful; see the notes after them.", "structure": {"cell": {"a": 5.823, "c": 7.161}, "sites": [["K", "1a", 0, 0, 0], ["K", "2d", "1/3", "2/3", 0.3359], ["Zn", "2d", "1/3", "2/3", 0.8432], ["Pd", "1b", 0, 0, 0.5], ["F", "3e", 0.5, 0, 0], ["F", "6i", 0.1727, 0.8273, 0.6773]], "relaxed_in": "r²SCAN", "starting_structure": "a calculated one from the Alexandria database"}, "values": {"refractive_index_at_long_wavelengths": 1.54, "electronic_permittivity": 2.38, "refractive_index_at_589_nm": 1.56, "refractive_index_at_589_nm_by_polarisation": {"across c": 1.57, "along c": 1.55}, "birefringence_at_long_wavelengths": 0.013, "birefringence_at_589_nm": 0.02, "abbe_number": 35, "onset_of_direct_absorption_at_1_per_μm_eV": 3.86, "onset_above_band_gap_eV": 0.16, "onset_of_direct_absorption_at_10_per_μm_eV": 4.12, "direct_absorption_at_589_nm_per_μm": 0, "efficiency_of_an_ideal_solar_cell_0.5_μm_thick_by_direct_absorption_percent": 0.1}, "ground_state": {"method": "r²SCAN", "program": "dft", "energy_above_hull_meV_per_atom": 12, "magnetic_order": "antiferromagnetic"}, "notes_on_the_results": {"notes": ["Every transition is moved up by 1.76 eV, which makes the least direct gap 3.84 eV, as in HSE06. The band gap in HSE06 is 3.70 eV, and without phonons nothing is absorbed between the two.", "The transition across r²SCAN's least direct gap is weak: its Kane energy 2|p|²/m is 0.04 eV, as a mean over polarisations (0.06 across c and 0.00 along c). The first transition at that point whose mean Kane energy is 1 eV or more lies 1.96 eV higher.", "Some polarisation reaches 1 per μm at 3.84 eV, and at 4.07 eV all of them do, a spread of 0.23 eV. By axis, it is first reached at 3.85 eV across c and 4.07 eV along c.", "Up to 11 eV, the mean ε₂, smoothed by 0.1 eV, has peaks of 0.76 at 4.2 eV, 1.3 at 5.6 eV, 0.92 at 6.6 eV and 1.3 at 8.9 eV.", "The order of its spins splits polarisations that the given structure makes alike, so the spread of the onsets is unsure, and the birefringence may owe something to that order.", "The remaining notes are on the crystal's structure and ground state.", "A non-collinear magnetic order, of which none was calculated, is likely to be lower.", "Without a U, the gap in r²SCAN of a compound with moments on an open d shell can be several times too narrow."]}, "run_times": {"this_property": ["HSE06 single point with band energies, 2 runs (30 atoms, 18 k-points, spin-polarised): 68 s (bands at 9 k-points) and 69 s (bands at 1 k-point) on 16 vCPUs.", "r²SCAN single point with independent-particle optics (30 atoms, 144 k-points, 232 bands, k·p interpolation between the k-points, spin-polarised): 2.7 min on 16 vCPUs (Intel Xeon).", "r²SCAN single point with independent-particle optics (30 atoms, 144 k-points, 1 k-point for the optics, 53 empty bands, spin-polarised): 1.8 min on 16 vCPUs (Intel Xeon).", "Together these used 1.8 vCPU-hours."]}}